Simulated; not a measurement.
{"material": "amorphous Ta₅₉Ba₂₃Si₁₈ oxide", "nominal_atomic_percent": {"Ba": 7.5, "O": 67.37, "Si": 5.87, "Ta": 19.25}, "how_its_cells_were_made": "The learned potential PET-MAD-S 1.6 cooled 6 melts of about 104 atoms (starting temperature 4000 to 4500 K) at 88 to 99 K/ps, with its pressure corrected to DFT's, to 45% of their starting temperature, and then to 300 K in a few ps. VASP, in r²SCAN+rVV10 without spin, then relaxed each glass's atoms and volume at 0 K. Springs kept the hot anions from pairing. So fast a quench leaves more disorder than a real glass has, and the composition may really crystallise or unmix.", "cell": "Number 2 of 6. One cell's values scatter about the glass's.", "atoms_in_the_cell": {"Ba": 7, "O": 69, "Si": 6, "Ta": 20}, "structure": {"method": "A learned potential's quench, last relaxed in r²SCAN+rVV10 by our DFT code.", "cubic_cell_side_angstrom": 11.54, "positions_angstrom": {"Ba": [[9.51, 10.58, 7.25], [6.5, 8.01, 6.17], [5.54, 7.87, 1.47], [2.52, 10.81, 10.14], [6.95, 0.31, 4.21], [1.66, 3.42, 3.09], [4.28, 1.04, 7.39]], "O": [[7.72, 0.73, 9.98], [9.44, 2.68, 9.87], [3.6, 3.86, 7.27], [2.96, 6.06, 9.25], [7.18, 10.07, 7.89], [11.19, 5.29, 6.3], [7.24, 5.41, 9.5], [4.71, 3.93, 9.58], [8.64, 4.05, 5.35], [1.13, 7.16, 7.01], [10.51, 7.54, 2.3], [2.75, 2.1, 9.34], [9.41, 9.92, 11.22], [2.17, 5.26, 5.33], [8.35, 1.64, 6.11], [2.84, 8.73, 8.63], [8.31, 6.75, 7.38], [4.92, 10.88, 9.19], [11.43, 7.33, 11.25], [3.29, 1.65, 0.4], [0.72, 5.79, 2.03], [11.09, 3.44, 4.32], [2.29, 1.52, 5.2], [1.01, 4.19, 8.32], [7.32, 3.3, 3.29], [2.09, 11.12, 7.19], [10.51, 10.17, 2.72], [5.93, 0.13, 0.6], [4.89, 2.06, 2.58], [6.59, 5.69, 3.11], [9.58, 8.15, 9.31], [6.12, 4.76, 6.02], [5.4, 4.44, 1.02], [4.7, 10.86, 2.99], [4.26, 4.46, 3.94], [7.8, 8.79, 2.23], [5.17, 6.42, 10.83], [2.82, 10.84, 1.32], [0.21, 9.78, 6.09], [2.32, 3.97, 10.95], [10.54, 2.48, 1.71], [4.28, 6.64, 6.58], [10.19, 5.18, 8.75], [9.7, 0.81, 0.18], [6.88, 9.75, 10.62], [7.1, 3.1, 10.97], [2.79, 8.9, 5.82], [9.44, 1.26, 3.79], [7.18, 2.77, 8.32], [10.47, 3.0, 7.2], [0.41, 7.0, 4.45], [8.57, 9.69, 4.84], [5.6, 8.3, 8.86], [5.82, 2.18, 5.71], [3.7, 8.62, 11.18], [2.05, 10.59, 3.96], [8.73, 6.94, 4.23], [4.73, 8.2, 3.89], [10.97, 4.39, 11.48], [5.05, 10.48, 5.63], [8.97, 6.36, 11.3], [1.44, 8.43, 2.5], [0.3, 9.56, 8.98], [8.21, 11.41, 1.85], [11.15, 0.83, 5.78], [0.49, 9.99, 0.27], [0.48, 0.53, 2.37], [0.8, 1.76, 11.04], [9.37, 5.1, 2.25]], "Si": [[6.16, 9.87, 9.1], [0.5, 7.16, 2.84], [7.85, 2.34, 9.76], [0.89, 6.16, 5.75], [2.33, 2.37, 10.88], [11.09, 4.41, 7.65]], "Ta": [[10.88, 8.95, 10.49], [5.64, 3.89, 2.78], [8.82, 6.41, 9.05], [1.31, 0.04, 5.53], [8.29, 5.17, 3.73], [10.43, 5.99, 0.79], [1.16, 10.3, 2.02], [4.45, 0.52, 1.55], [4.13, 5.03, 5.88], [10.09, 2.4, 5.38], [9.16, 8.73, 3.37], [7.92, 11.1, 11.49], [3.9, 9.7, 4.46], [10.64, 2.52, 11.37], [7.15, 3.15, 6.44], [1.53, 8.99, 7.2], [10.04, 0.58, 2.2], [2.77, 4.24, 9.01], [5.94, 4.68, 10.66], [4.03, 7.64, 9.7]]}}, "density": {"method": "The volume that VASP's r²SCAN+rVV10 gave after the learned potential's quench.", "known_error": "It was 4% from the measured density (root mean square) in 45 oxide glasses and dense films.", "g_per_cm3": 6.32}, "thermal_conductivity": {"method": "Calculated by the harmonic theory of Allen and Feldman, in r²SCAN+rVV10 without spin, by our plane-wave PAW DFT code. That relaxed the cell's atoms again at its volume, to 0.003 eV/Å, and found its force constants by perturbation theory, at 500 eV and Γ. They were interpolated to 4×4×4 wavevectors, with the long-ranged forces of the Born charges. A mode's diffusivity sums its couplings to the others by the heat flux, and we gave that sum's delta function a Gaussian's standard deviation of 1 meV, which is four spacings of the lower half of the modes. The modes have Bose–Einstein statistics, and the structure is frozen at every temperature. Anharmonicity, the long free paths of sound waves, any electrons' heat and a film's interfaces are left out.", "known_error": "It usually reads low, and it failed its check on films. For about 55 bulk oxide glasses at room temperature, it gave a median 0.8 of the measured value, and 0.65 to 1.1 for eight in ten. About a quarter of those were measured as diffusivities, which we multiplied by our own heat capacities. For 19 oxide and nitride films the median was 0.8 too, but that range was 0.5 to 1.6, and it predicted the changes between one laboratory's films no better than assuming none. In–Zn and In–Ga–Zn oxides read 0.45 to 0.75, and no oxide of Hf or Zr could be checked. Other temperatures are nearly unchecked, and the cold values can be much lower still, as Si₃N₄'s was at 100 K.", "at_300_k_w_per_m_k": 0.583, "along_x_y_and_z_at_300_k_w_per_m_k": [0.606, 0.551, 0.591], "by_temperature_w_per_m_k": {"100 K": 0.34, "150 K": 0.435, "200 K": 0.5, "250 K": 0.547, "300 K": 0.583, "400 K": 0.63, "500 K": 0.659, "600 K": 0.677}}, "dielectric_response": {"method": "Perturbation theory in r²SCAN+rVV10 by our DFT code, on a shifted 2×2×2 mesh, with the ions' part from the harmonic modes at Γ. One soft mode can dominate that part in a cell.", "known_error": "These weren't themselves checked against measurements. In 356 oxide cells both constants were a median 2% above those of a method in VASP, whose static constant erred by about 25% against measured oxides. That one was 1.6 to 1.8 times too high for five of nine films with much La or Zr, and only 0.4 to 0.6 of the four highest measured constants, those of Nb₂O₅, SrTa₂O₆, LaLuO₃ and a bismuth borate.", "electronic_dielectric_constant": 3.58, "static_dielectric_constant": 14.5, "mean_born_charges_e": {"Ba": 2.84, "O": -2.21, "Si": 3.68, "Ta": 5.53}}, "run_times": ["r²SCAN+rVV10 relaxation, perturbation theory with a field and Allen–Feldman sums in our DFT code (102 atoms): 623 s on 16 vCPUs (AMD EPYC)."]}